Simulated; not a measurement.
{"formula": "Bi2Ga4O9", "space_group": "Pbam", "property": "pair of antisites", "of": {"defect": "Bi and Ga on each other's sites", "charge": 0}, "method": {"name": "r²SCAN supercell, relaxed in a fixed cell", "program": "dft", "known_error": "It wasn't checked against measurement; in seven tests a larger cell changed it by up to 0.34 eV, and may change it by more where the two atoms aren't neighbours or leave their sites."}, "notes": ["Two nearby atoms of unlike elements, from among Bi and Ga, were exchanged in a supercell of 120 atoms that repeats every 11.8 Å, and all atoms were relaxed in the fixed cell.", "Only the neutral defect was calculated, though in a crystal with a gap a charged one may cost less.", "An element's sites are numbered in the order in which the structure lists them.", "The values leave out spin–orbit coupling.", "The remaining notes are on the crystal's structure and ground state.", "With spin–orbit coupling a gap in r²SCAN is usually too narrow, so it needn't be nearer the real one than the gap without."], "caution": "The crystal's structure or ground state is in some doubt; see the notes after the results.", "values": {"energy_to_exchange_two_nearby_atoms_eV": 2.19}, "structure": {"cell": {"a": 7.965, "b": 8.311, "c": 5.906}, "sites": [["Bi", "4g", 0.1748, 0.3297, 0], ["Ga", "4e", 0, 0, 0.2582], ["Ga", "4h", 0.1493, 0.6632, 0.5], ["O", "2d", 0, 0.5, 0.5], ["O", "4g", 0.1473, 0.0685, 0], ["O", "4h", 0.1321, 0.0926, 0.5], ["O", "8i", 0.1301, 0.7929, 0.2433]], "relaxed_in": "r²SCAN", "starting_structure": "a measured one from the Crystallography Open Database"}, "ground_state": {"method": "r²SCAN", "program": "dft", "energy_above_hull_meV_per_atom": 0, "magnetic_order": "none"}, "notes_on_the_results": {"notes": ["The cheapest pair is Bi–Ga2 (3.92 Å), whose exchange takes 2.19 eV.", "The mean distance to the atoms that were nearest to each site goes from 2.15 to 1.84 Å with Ga on Bi's site (3 O) and from 1.84 to 2.17 Å with Bi on Ga2's site (4 O, which end at 2.10 to 2.27 Å). The distances that shorten by 0.4 Å or more, to under 3.6 Å, are 1 Ga–O from 2.44 to 2.00 Å, 1 Bi–O from 3.56 to 2.43 Å, 1 Bi–Ga from 4.20 to 3.51 Å, 3 Bi–O from 3.56 to 3.06 Å, 1 Bi–O from 3.56 to 3.14 Å, 1 Ga–O from 3.86 to 3.23 Å and 5 more, which may include new bonds. Besides, 1 Ga and 1 O move by 0.8 to 1.3 Å.", "The crystal's gap in r²SCAN is 3.43 eV, and the swap leaves 2.0 electrons in it, about 0.6 eV above the valence band.", "The swap is set against the supercell relaxed without it, which lies 0.02 eV under the undistorted crystal. A learned potential (PET-OMat) finds the crystal itself ready to distort, as DFT does, so DFT started from the undistorted crystal. Other minima weren't looked for, and one may be lower. Also relaxed: Bi–Ga2 (4.06 Å), 0.27 eV higher; Bi–Ga2 (3.55 Å), 0.47 eV higher; Bi–Ga1 (3.32 Å), 0.95 eV higher; Bi–Ga1 (3.43 Å), 1.17 eV higher.", "The remaining notes are on the crystal's structure and ground state.", "The ground state's band edges weren't searched for again with spin–orbit coupling, so its gap with that may be too wide.", "Without spin–orbit coupling, a wide gap in r²SCAN of an oxide of Bi is typically within about 10% of the measured edge of absorption."]}, "run_times": {"this_property": ["The learned potential PET-OMat, relaxations of a supercell with an antisite pair (120 atoms, 5 defect positions): 89 s on 16 vCPUs (AMD EPYC).", "r²SCAN relaxation in a fixed cell, 6 runs (120 atoms, 4 k-points): from 75 s (10 steps) to 3.2 min (17 steps) on 16 vCPUs, summing to 13 min.", "r²SCAN single point, 12 runs (120 atoms): from 45 s (4 k-points, spin-polarised) to 1.7 min (16 k-points) on 16 vCPUs (AMD EPYC), summing to 13 min.", "r²SCAN single point (30 atoms, 64 k-points): 26 s on 4 vCPUs (AMD EPYC).", "Together these used 7.4 vCPU-hours.", "Its runs, timed or not, include those on the perfect crystal."]}}